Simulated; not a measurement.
{"material": "amorphous SiO₂/largely crystalline HfO₂ with an oxide layer of 75% Lu and 25% Sr", "family": "dipole layers between amorphous silica and largely crystalline hafnia", "design": {"dopant": "Lu", "codopant": "Sr", "share": 25}, "added_cations_1e14_per_cm2": {"Lu": 5.44, "Sr": 1.81}, "method": "Learned potentials made this structure. NEP89 quenched the two films, and PET-MAD relaxed them, and then, with every mass set to 25 u, melted the middle of the stack at 5000 K, held it at 3200 K for 4.5 ps, cooled it to 1400 K in 9 ps and then to 100 K, and relaxed it. r²SCAN at 500 eV (PAW, Γ point, dipole correction) then relaxed it for up to 12 steps, towards 0.12 eV/Å. Atoms tagged 0 stayed where the potentials put them, and those tagged 2 moved as one body. The undoped stacks' and crystalline oxides' values were calculated beforehand in the DFT code, with the same PAW files. A threshold shift is the vacuum step of a blank, which is the same stack with a layer of HfO₂, less this stack's.", "check_against_measurements": "This method missed its check: for six elements, differences between mean shifts were 0.32 V off, where 0.25 was allowed and predicting no change gives 0.44. That supports a large change's direction, and not its size. The other quantities are unchecked. No measured shift was compared for Lu. Measured with Sr alone, in other stacks: the most negative of five caps of unknown dose (Kirsch et al., Applied Physics Letters, 2008), whose shifts were 0.25 to 0.6 V in size (Sivasubramani et al., VLSI Symposium 2007).", "limits": "There is no silicon channel, gate metal or fixed charge, and the layer was put at the interface by hand. The potentials have no explicit long-range electrostatics. PET-MAD's energies favour large dipoles more than r²SCAN's do, so it probably exaggerates differences between layers. The slab's free faces can set its gap. The melt's height is fixed by an assumed volume for each oxide, which the added thickness mostly repeats.", "note": "This is one small glass. Its step scatters from glass to glass by 0.6 to 1.2 V, depending on the layer, so only the mean of many is a prediction. A state's shares are as the DFT code divides it among the atoms, and another division would give other shares.", "zero_of_the_shifts": "The blank only adds HfO₂ to HfO₂, which should shift nothing, yet its vacuum step lies 0.26 ± 0.05 V from that of the stack with no layer, for an unknown cause. So the zero of these shifts is unsure by about that much, and those from the blank were mostly more negative than the measured ones.", "threshold_shift_of_all_cells_V": {"mean": -0.418, "standard_error": 0.079, "cells": 126, "mean_from_the_stack_with_no_layer": -0.154}, "r2SCAN": {"vacuum_step_hafnia_less_silica_eV": -1.443, "slab_gap_eV": 3.812, "highest_filled_state_shares": {"O": 0.88, "Si": 0.0, "Hf": 0.01, "Lu": 0.1, "Sr": 0.01}, "lowest_empty_state_shares": {"O": 0.41, "Si": 0.0, "Hf": 0.59, "Lu": 0.0, "Sr": 0.0}, "threshold_shift_V": -0.387, "largest_force_left_eV_per_angstrom": 0.712, "dopants": {"Lu": {"effective_coordination_number": 5.09, "oxygen_bond_angstrom": 2.192, "share_of_its_oxygens_on_Si": 0.24, "share_of_its_oxygens_on_Hf": 0.62}, "Sr": {"effective_coordination_number": 5.84, "oxygen_bond_angstrom": 2.58, "share_of_its_oxygens_on_Si": 0.33, "share_of_its_oxygens_on_Hf": 0.6}}, "Si_O_Si_bridges": 44, "oxygens_on_one_Si": 8, "O_O_bonds": 0}, "structure_from_the_learned_potentials": {"cell_angstrom": [10.5, 10.5, 29.0], "elements": "O O Si O O Si O O O O Si Si O Si O O Si Si Si O Si O O O Si Si O O O O Si Si O O O O Si O O O O O Si O Si Si O Si O O O O Si O O O O O O O O Si O Si Si Si O O Si O O O O O Hf O O O O O O Hf Hf Hf Hf O Hf Hf O O O O O O O Hf O Hf O O O O O O Hf O Hf Hf O O Hf O Hf O O O O O Hf Hf Hf O O Hf O O O Hf O O O Hf Hf O O Hf O O O O Hf Hf O O O O Lu Lu O O O Lu Sr Lu O O O O Lu O Lu Sr O", "tags": "1001110011011110011100101001010001101000000101000011000101100111111101012112212121111221111122222121122112221122212211111111222211122122121122221111111111111111111", "positions_angstrom": [[10.324, 5.444, 11.015], [4.109, 6.675, 7.388], [1.584, 4.051, 7.912], [9.41, 7.349, 12.489], [6.917, 4.106, 10.895], [0.045, 4.228, 12.076], [2.352, 7.379, 5.635], [8.678, 5.124, 7.529], [2.993, 2.005, 9.992], [8.924, 3.276, 9.577], [1.629, 8.667, 6.356], [6.289, 3.984, 14.66], [1.704, 8.242, 13.413], [1.381, 8.61, 9.585], [6.388, 9.86, 11.996], [1.655, 8.47, 7.982], [7.398, 9.168, 8.445], [2.781, 7.792, 12.261], [7.722, 10.465, 11.3], [1.307, 3.285, 11.697], [3.836, 0.393, 6.213], [2.869, 3.189, 7.444], [0.112, 4.668, 13.622], [0.127, 3.354, 7.747], [4.485, 5.269, 12.284], [7.943, 5.652, 6.165], [7.91, 9.407, 5.345], [10.383, 8.007, 10.032], [6.96, 10.434, 7.524], [3.282, 6.299, 12.67], [5.672, 6.67, 7.808], [6.789, 10.482, 5.904], [5.194, 10.15, 5.663], [1.892, 10.197, 9.666], [4.069, 8.761, 12.36], [5.534, 3.272, 6.57], [9.526, 6.884, 10.942], [0.074, 8.82, 5.868], [6.182, 8.06, 8.504], [6.534, 6.389, 6.477], [7.602, 4.289, 5.292], [2.514, 9.981, 5.961], [3.943, 3.288, 6.214], [4.456, 10.348, 10.242], [9.007, 8.393, 6.07], [4.793, 10.098, 11.809], [3.984, 0.674, 7.819], [2.973, 6.073, 6.382], [8.116, 2.613, 7.195], [3.692, 1.853, 5.459], [9.184, 3.242, 12.081], [1.934, 4.341, 9.469], [9.042, 3.619, 8.043], [3.614, 4.779, 5.56], [7.008, 1.477, 5.259], [5.518, 6.13, 11.339], [8.846, 6.849, 5.518], [2.291, 7.829, 10.7], [6.519, 2.41, 14.304], [8.65, 8.45, 7.669], [5.913, 5.393, 8.776], [3.294, 0.551, 9.352], [7.435, 1.542, 10.96], [8.076, 2.996, 10.901], [2.547, 3.412, 10.645], [6.636, 5.588, 10.291], [8.017, 6.498, 10.313], [3.809, 4.079, 11.404], [7.038, 2.917, 6.029], [7.872, 9.668, 9.885], [1.665, 5.462, 7.133], [4.396, 0.821, 12.771], [0.369, 6.059, 23.734], [8.811, 2.458, 19.883], [2.69, 4.157, 19.63], [8.009, 7.8, 21.726], [5.289, 0.805, 21.921], [8.922, 4.428, 18.003], [8.054, 2.548, 23.68], [3.986, 9.611, 20.108], [0.364, 2.559, 23.74], [7.89, 9.288, 16.428], [2.731, 7.922, 19.601], [10.132, 6.104, 18.061], [7.751, 7.832, 19.584], [0.362, 9.561, 23.741], [6.762, 4.299, 23.307], [5.111, 9.763, 18.422], [0.33, 0.494, 14.589], [6.145, 3.64, 18.836], [3.705, 0.8, 18.033], [6.598, 10.355, 15.467], [8.009, 4.297, 21.722], [8.054, 9.545, 23.686], [5.289, 4.304, 21.917], [1.511, 7.81, 23.312], [0.039, 0.807, 21.924], [2.448, 0.917, 19.637], [2.759, 7.816, 21.725], [3.56, 6.047, 19.96], [3.637, 10.007, 15.321], [8.009, 0.796, 21.728], [5.289, 7.808, 21.919], [1.018, 7.439, 18.722], [4.956, 2.608, 17.576], [0.037, 7.809, 21.925], [4.174, 2.555, 22.207], [6.76, 7.8, 23.31], [1.495, 9.602, 19.863], [9.043, 7.909, 17.927], [1.509, 0.809, 23.315], [8.059, 6.044, 23.681], [9.425, 2.554, 22.209], [1.338, 2.632, 19.878], [5.613, 2.553, 23.734], [2.805, 9.561, 23.685], [3.19, 6.236, 15.928], [0.946, 0.828, 18.134], [7.701, 4.453, 19.597], [5.046, 0.863, 14.638], [0.144, 9.411, 18.351], [3.894, 2.535, 20.065], [6.512, 8.395, 17.586], [7.876, 0.632, 19.524], [2.76, 4.307, 21.721], [2.81, 6.06, 23.676], [2.807, 2.562, 23.683], [9.427, 6.053, 22.208], [3.484, 3.975, 17.782], [1.097, 9.208, 16.599], [3.777, 8.257, 17.912], [9.423, 9.556, 22.212], [6.758, 0.8, 23.312], [0.759, 2.785, 16.253], [5.616, 6.053, 23.731], [4.177, 6.056, 22.203], [9.186, 6.139, 20.042], [0.039, 4.304, 21.923], [3.963, 2.092, 15.754], [6.608, 9.52, 19.876], [1.514, 4.307, 23.31], [4.172, 9.557, 22.21], [5.612, 9.552, 23.738], [2.76, 0.814, 21.728], [8.89, 8.322, 15.022], [1.112, 4.717, 18.355], [1.894, 4.651, 16.209], [9.261, 6.179, 14.401], [8.986, 10.378, 12.256], [6.657, 6.22, 19.451], [0.099, 5.984, 16.122], [10.443, 2.775, 18.258], [5.065, 6.048, 17.5], [10.201, 9.3, 13.545], [6.298, 0.998, 18.243], [7.707, 4.798, 14.577], [9.206, 9.575, 20.055], [5.202, 4.692, 13.618], [1.866, 0.817, 16.038], [8.856, 0.102, 17.711], [2.619, 8.188, 15.567], [9.312, 2.367, 14.448], [5.774, 4.016, 16.214]]}, "structure_after_r2SCAN": {"cell_angstrom": [10.5, 10.5, 29.0], "elements": "O O Si O O Si O O O O Si Si O Si O O Si Si Si O Si O O O Si Si O O O O Si Si O O O O Si O O O O O Si O Si Si O Si O O O O Si O O O O O O O O Si O Si Si Si O O Si O O O O O Hf O O O O O O Hf Hf Hf Hf O Hf Hf O O O O O O O Hf O Hf O O O O O O Hf O Hf Hf O O Hf O Hf O O O O O Hf Hf Hf O O Hf O O O Hf O O O Hf Hf O O Hf O O O O Hf Hf O O O O Lu Lu O O O Lu Sr Lu O O O O Lu O Lu Sr O", "tags": "1001110011011110011100101001010001101000000101000011000101100111111101012112212121111221111122222121122112221122212211111111222211122122121122221111111111111111111", "positions_angstrom": [[10.323, 5.53, 10.993], [4.109, 6.675, 7.388], [1.584, 4.051, 7.912], [9.354, 7.511, 12.337], [6.954, 4.237, 10.962], [0.089, 4.364, 12.109], [2.352, 7.379, 5.635], [8.678, 5.124, 7.529], [2.951, 2.027, 9.99], [8.924, 3.332, 9.586], [1.629, 8.667, 6.356], [6.034, 4.176, 14.513], [1.648, 8.432, 13.292], [1.315, 8.721, 9.529], [6.294, 9.99, 11.921], [1.655, 8.47, 7.982], [7.398, 9.168, 8.445], [2.708, 7.88, 12.183], [7.646, 10.569, 11.256], [1.361, 3.417, 11.768], [3.836, 0.393, 6.213], [2.869, 3.189, 7.444], [0.157, 4.931, 13.619], [0.127, 3.354, 7.747], [4.373, 5.408, 12.114], [7.943, 5.652, 6.165], [7.91, 9.407, 5.345], [10.34, 8.077, 9.93], [6.96, 10.434, 7.524], [3.074, 6.323, 12.431], [5.672, 6.67, 7.808], [6.789, 10.482, 5.904], [5.194, 10.15, 5.663], [1.754, 10.325, 9.542], [4.098, 8.698, 12.357], [5.534, 3.272, 6.57], [9.511, 6.957, 10.834], [0.074, 8.82, 5.868], [6.182, 8.06, 8.504], [6.534, 6.389, 6.477], [7.602, 4.289, 5.292], [2.514, 9.981, 5.961], [3.943, 3.288, 6.214], [4.312, 10.28, 10.196], [9.007, 8.393, 6.07], [4.692, 10.08, 11.751], [3.984, 0.674, 7.819], [2.973, 6.073, 6.382], [8.116, 2.613, 7.195], [3.692, 1.853, 5.459], [9.219, 3.38, 12.096], [1.89, 4.358, 9.464], [9.042, 3.619, 8.043], [3.614, 4.779, 5.56], [7.008, 1.477, 5.259], [5.474, 6.265, 11.244], [8.846, 6.849, 5.518], [2.255, 8.015, 10.635], [6.216, 2.621, 14.099], [8.65, 8.45, 7.669], [5.913, 5.393, 8.776], [3.219, 0.584, 9.313], [7.412, 1.671, 10.976], [8.093, 3.111, 10.925], [2.54, 3.448, 10.628], [6.626, 5.664, 10.266], [8.009, 6.564, 10.226], [3.866, 4.137, 11.247], [7.038, 2.917, 6.029], [7.841, 9.736, 9.873], [1.665, 5.462, 7.133], [4.111, 0.782, 12.66], [-0.228, 6.372, 23.343], [8.259, 2.737, 19.497], [2.149, 4.467, 19.224], [7.412, 8.113, 21.334], [4.692, 1.118, 21.529], [8.38, 4.731, 17.636], [7.457, 2.862, 23.288], [3.435, 9.922, 19.665], [-0.233, 2.872, 23.348], [7.472, 9.439, 16.05], [2.192, 8.224, 19.258], [9.622, 6.381, 17.77], [7.185, 8.128, 19.206], [-0.235, 9.875, 23.349], [6.164, 4.613, 22.916], [4.508, 10.035, 17.839], [0.218, 0.748, 14.262], [5.595, 3.847, 18.616], [3.091, 1.127, 17.669], [6.568, 10.66, 14.894], [7.412, 4.611, 21.33], [7.457, 9.858, 23.294], [4.692, 4.618, 21.526], [0.914, 8.123, 22.92], [-0.558, 1.12, 21.532], [1.875, 1.211, 19.284], [2.162, 8.129, 21.333], [3.017, 6.346, 19.607], [3.778, 10.146, 15.58], [7.412, 1.11, 21.336], [4.692, 8.121, 21.528], [0.487, 7.739, 18.39], [4.391, 2.889, 17.293], [-0.56, 8.123, 21.533], [3.576, 2.869, 21.815], [6.163, 8.114, 22.919], [0.928, 9.891, 19.517], [8.519, 8.185, 17.594], [0.912, 1.123, 22.923], [7.462, 6.357, 23.289], [8.828, 2.867, 21.817], [0.801, 2.939, 19.536], [5.016, 2.866, 23.343], [2.208, 9.874, 23.293], [2.738, 6.456, 15.532], [0.371, 1.12, 17.804], [7.157, 4.731, 19.225], [4.831, 1.091, 14.448], [-0.366, 9.696, 17.981], [3.345, 2.829, 19.668], [5.959, 8.636, 17.073], [7.3, 0.919, 19.07], [2.163, 4.621, 21.33], [2.213, 6.373, 23.284], [2.21, 2.876, 23.292], [8.83, 6.367, 21.817], [2.932, 4.269, 17.372], [0.704, 9.504, 16.268], [3.25, 8.42, 17.554], [8.826, 9.87, 21.82], [6.161, 1.113, 22.92], [0.285, 3.023, 15.953], [5.019, 6.367, 23.34], [3.58, 6.37, 21.811], [8.629, 6.447, 19.686], [-0.558, 4.618, 21.532], [3.557, 2.325, 15.397], [6.037, 9.814, 19.352], [0.917, 4.62, 22.918], [3.575, 9.87, 21.818], [5.014, 9.866, 23.346], [2.163, 1.127, 21.336], [8.603, 8.463, 14.76], [0.557, 5.01, 18.046], [1.288, 4.953, 15.578], [8.944, 6.354, 14.146], [8.885, 10.493, 12.235], [6.123, 6.501, 19.052], [-0.338, 6.337, 15.853], [9.914, 3.1, 17.929], [4.556, 6.268, 17.141], [10.133, 9.411, 13.491], [5.744, 1.257, 17.699], [7.478, 4.915, 14.416], [8.626, 9.892, 19.664], [5.004, 4.94, 13.502], [1.524, 1.202, 15.838], [8.334, 0.352, 17.301], [2.385, 8.48, 15.482], [8.824, 2.226, 14.288], [5.427, 4.22, 16.019]]}, "run_times": ["melt and quench of 2 cells with the learned potential PET-MAD, 64 runs (163 atoms): 2,035 to 5,457 s each on 4 vCPUs (AMD EPYC, Intel Xeon).", "r²SCAN relaxation, 127 runs (163 atoms): 138 to 1,285 s each on 16 vCPUs (AMD EPYC, Intel Xeon).", "HSE06 single point, 4 runs (163 atoms): 678 to 1,212 s each on 16 vCPUs (Intel Xeon)."]}